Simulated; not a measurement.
{"formula": "Na4CdU3N8", "space_group": "R-3m", "property": "point defect", "of": {"defect": "N vacancy", "site": ["N", "18h", 0.1482, 0.8518, 0.1037]}, "method": {"name": "r²SCAN supercell at one k-point, searched from several starting structures in PBEsol, corrected for its size, and set against HSE06's band edges", "program": "VASP 6.6.1, with our DFT code for the band edges and the permittivity, and pydefect 0.10.1 for the correction", "known_error": "Seven anion vacancies' levels were 0.6 eV from measured ones on average; formation energies were 0.5 eV off for Schottky and Frenkel pairs, nearly all in halides, and a like calculation of neutral oxygen vacancies was 0.8 eV off."}, "notes": ["Charges from +3 to −1 were calculated, in a supercell of 64 atoms whose images lie 9.7 Å apart. There, at one mean-value k-point, away from Γ, VASP relaxed eleven defect structures with PBEsol, and then, with r²SCAN, the best at each charge that the defect held. A relaxation stops, often at its first step in the second functional, once it is predicted to gain under 4 meV more in the first or 8 meV in the second, and that gain is counted. One that runs out of steps may have up to 50 meV left. The size correction (after Kumagai and Oba) uses a static permittivity of 9 to 30 by axis. Of two sites it is on the one that is lowest at a charge of +3, by 1.88 eV in PBEsol. Its other charges were started only there, and on another site its levels may differ.", "The remaining notes are on the crystal's structure and ground state.", "One of its competing phases is an azide, and r²SCAN makes azides too stable beside N₂. So an azide can seem stable though the real one would release energy by giving off N₂.", "In our tests against measurement, r²SCAN bound U₂N₃ too strongly, by 0.12 to 0.15 eV per atom, though it had UN's formation energy right.", "With spin–orbit coupling a gap in r²SCAN is usually too narrow, so it needn't be nearer the real one than the gap without."], "caution": "Some of these results are doubtful; see the notes after them.", "structure": {"cell": {"a": 6.901, "c": 16.82}, "sites": [["Na", "3a", 0, 0, 0], ["Na", "9e", 0.5, 0, 0], ["Cd", "3b", 0, 0, 0.5], ["U", "9d", 0.5, 0, 0.5], ["N", "6c", 0, 0, 0.23], ["N", "18h", 0.1482, 0.8518, 0.1037]], "relaxed_in": "r²SCAN", "starting_structure": "a calculated one from the Alexandria database"}, "values": {"host_band_gap_eV": 2.27, "stable_charges": [3, 2, 1, 0], "transition_levels": [{"charges": "+3/+2", "above_valence_band_eV": 0.38, "below_conduction_band_eV": 1.89}, {"charges": "+2/+1", "above_valence_band_eV": 1.03, "below_conduction_band_eV": 1.25}, {"charges": "+1/0", "above_valence_band_eV": 1.27, "below_conduction_band_eV": 1.0}], "formation_energy_with_fermi_level_at_valence_band_top_eV": {"+3": -0.97, "+2": -0.59, "+1": 0.44, "0": 1.72}, "formation_energy_with_fermi_level_in_mid_gap_eV": 1.58, "growth_for_these_energies": {"chemical_potentials_from_elements_at_0_K_eV": {"N": -0.07}, "in_equilibrium_with": ["the phases into which the crystal would decompose, in its place", "solid NaCd₂ (structure by analogy)", "solid Na₂Cd₁₁ from the Materials Project", "solid NaN₃ from the Materials Project"]}, "unpaired_electrons": {"+3": 0, "+2": 1, "+1": 0, "0": 1}, "capture_of_a_carrier": {"charge_before": 2, "captures": "electron", "zero_phonon_line_eV": 1.25, "relaxation_energy_eV": 0.43, "mean_phonon_energy_meV": 38, "huang_rhys_factor": null, "classical_barrier_to_nonradiative_capture_eV": 0.39, "emission_peak_if_radiative_eV": 0.82, "emission_width_at_300_K_eV": 0.38}}, "ground_state": {"method": "r²SCAN", "program": "our DFT code", "energy_above_hull_meV_per_atom": 27, "magnetic_order": "none"}, "notes_on_the_results": {"notes": ["Aligned by the mean electrostatic potential, HSE06's valence-band top lies 0.42 eV below r²SCAN's, and its conduction-band bottom 0.75 eV above r²SCAN's, whose gap is 1.10 eV with the supercell's settings. These values leave out spin–orbit coupling, which narrows the ground state's gap by 0.21 eV. Unless it is said below, a deep level stays put while those edges move, so its depth changes by that edge's shift.", "At a charge of +3, its 2 nearest U (at first 2.17 Å away) move about 0.1 Å outwards, its nearest Cd (at first 2.45 Å away) moves about 0.15 Å outwards, and its nearest Na (at first 2.49 Å away) moves about 0.15 Å outwards. At a charge of +2, with one unpaired electron and 75% of the atoms' spin on two U, its 2 nearest U (at first 2.17 Å away) move about 0.05 Å outwards, its nearest Cd (at first 2.45 Å away) moves about 0.1 Å outwards, and its nearest Na (at first 2.49 Å away) moves about 0.1 Å outwards. At a charge of +1, its 2 nearest U (at first 2.17 Å away) move about 0.1 Å outwards, its nearest Cd (at first 2.45 Å away) moves about 0.3 Å inwards, and its nearest Na (at first 2.49 Å away) moves about 0.05 Å outwards. At a charge of 0, with one unpaired electron and 82% of the atoms' spin on one U, its 2 nearest U (at first 2.17 Å away) move about 0.1 Å outwards, its nearest Cd (at first 2.45 Å away) moves about 0.35 Å inwards, and its nearest Na (at first 2.49 Å away) moves about 0.05 Å outwards.", "By these energies the crystal can't form from N₂ at 1000 K and 1 bar (−1.03 eV for N), so, of the growths that its competing phases allow, the one that needs the least of that gas is taken, whether or not it is the best. These energies put the crystal 27 meV per atom above its competing phases of other formulas, which is within the functional's error, so it is taken as level with them, which narrows the chemical potentials' range or fixes them.", "At a charge of +2 the defect can capture an electron from the conduction-band bottom, which frees 1.25 eV. The atoms then move, by 5.2 amu^½ Å in mass-weighted distance, and give 0.43 eV to phonons, so the emission peaks at 0.82 eV. Of that relaxation, 0.18 eV is the correction for the cell's size, mostly for the ions' polarisation beyond it. The motion and its forces are only those within the cell. By the forces that set off that motion, the phonons' mean energy is 38 meV, and so the Huang–Rhys factor is 11. That makes the band 0.30 eV wide at half its height in the cold, and 0.38 eV at 300 K. The two states' parabolas cross 0.39 eV up, which is the classical barrier to capture without light. Any error in HSE06's gap passes into these energies. Stiff modes rule the phonons' mean energy, and far softer ones the atoms' motion, so that Huang–Rhys factor can't be trusted. The electron is taken from its band's edge, though by this method it first traps itself in this crystal, by 0.17 eV, which would lower the zero-phonon line by as much. In our tests in GaN, this method's emission peaks were 0.15 to 0.9 eV too low.", "Much of the conduction-band bottom lies on U, whose 5f levels r²SCAN misplaces, so the defect's levels are less sure than usual.", "With the Fermi level less than 0.32 eV above the valence-band top its energy is below zero, so it would form until it had pushed the Fermi level back.", "The level (+3/+2) lies inside r²SCAN's own valence band, and would leave the gap if it moved with that edge to HSE06's.", "The remaining notes are on the crystal's structure and ground state.", "At its size, the gap in r²SCAN is typically 20 to 40% too narrow, by our tests, and can be under half the real one."]}, "run_times": {"this_property": ["Our DFT code, r²SCAN single point (16 atoms, 50 k-points): 9 s on 4 vCPUs (Intel Xeon).", "Our DFT code, HSE06 single point (16 atoms, 4×4×4 k-mesh): 36 s on 16 vCPUs (Intel Xeon).", "Our DFT code, r²SCAN single point with band energies (16 atoms, 108 k-points, bands at 4 k-points): 18 s on 4 vCPUs (Intel Xeon).", "Our DFT code, r²SCAN DFPT Γ-point phonons, permittivity and Born charges with their ground state (16 atoms, 98 k-points, 256-point k-mesh for the field's response in a reduced basis): 19 min on 16 vCPUs (Intel Xeon).", "pydefect, finite-size charge corrections, 14 runs: 2 to 5 s each on 4 vCPUs, summing to 46 s.", "Its runs, timed or not, include those on the perfect crystal, and any on an element, but not those behind its hull of competing phases."]}}